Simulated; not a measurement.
{"formula": "Ca2Cu4Al5", "space_group": "Fmmm", "property": "optical response and colour of a metal", "method": {"name": "r²SCAN", "program": "dft", "known_error": "In our tests on 21 metals, its reflectance near 633 nm missed the measured one by 4 percentage points in the median, but by 19 to 28 in copper, TiN and AuAl₂, and in an earlier test by 38 in VN."}, "notes": ["The spectrum is that of independent particles, without local fields or spin–orbit coupling. The free electrons' damping isn't calculated, but taken as 0.1 eV. The transitions between bands are smeared by 0.1 eV, and their lifetimes, which would smooth peaks and dips, are left out.", "A reflectance is a flat surface's at normal incidence, and the colour is that of its mirror reflection in daylight. They and ε are means over polarisations. The film is free-standing and has that mean ε, and the sunlight is AM1.5G. The sphere is far smaller than the wavelength, and a value for a range is a mean over photon energy.", "r²SCAN puts the filled d bands of Cu too high, so any transitions from them begin too low, in a true metal by some tenths of an eV.", "The lowest plasmon is taken as the first energy at which ε₁ rises through zero with an ε₂ under 2, or under 5 if that zero is sharp. The strongest peak of energy loss can lie far higher. Over 8 eV ε₁ often grazes zero, so the plasmon can be many eV wide, and another zero could have counted. Its energy hasn't been tested against measurement."], "values": {"unscreened_plasma_energy_of_free_electrons_eV": 4.16, "least_unscreened_plasma_energy_over_polarisations_eV": 3.55, "polarisation_of_plasmon_and_onset": "along a", "lowest_plasmon_eV": 13.57, "interband_onset_eV": null, "reflectance_percent": {"450 nm": 58, "550 nm": 57, "633 nm": 60, "650 nm": 61}, "permittivity_at_633_nm": {"ε1": -6.8, "ε2": 20}, "interband_ε2": {"0.5 eV": 81, "0.75 eV": 41, "1 eV": 34, "1.25 eV": 29, "1.5 eV": 29, "2 eV": 19, "3 eV": 12, "5 eV": 4.9}, "plasmonic_quality_−ε1/ε2_at_633_nm": 0.33, "colour_CIELAB": {"L*": 80, "a*": 2, "b*": 0, "C*": 2}, "sunlight_absorbed_by_an_opaque_piece_percent": 37, "daylight_through_a_10_nm_film_percent": 24, "width_of_hyperbolic_range_eV": 0.0, "absorption_of_a_small_sphere_in_water_um2_per_um3": {"400 to 700 nm": 17, "700 to 1350 nm": 4.9}, "mean_interband_ε2_from_800_to_2500_nm": 38}, "structure": {"cell": {"a": 5.309, "b": 9.347, "c": 15.757}, "sites": [["Ca", "8i", 0, 0, 0.3682], ["Cu", "16m", 0, 0.1615, 0.1285], ["Al", "4a", 0, 0, 0], ["Al", "8e", 0.25, 0.25, 0], ["Al", "8f", 0.25, 0.25, 0.25]], "relaxed_in": "r²SCAN", "starting_structure": "a calculated one from the Alexandria database"}, "ground_state": {"method": "r²SCAN", "program": "dft", "energy_above_hull_meV_per_atom": 84, "magnetic_order": "none"}, "notes_on_the_results": {"notes": ["The free electrons' plasma energy is 4.16 eV (4.5 along a, 4.4 along b and 3.5 along c). The plasmon is given for light polarised along a, where the crystal conducts best. That polarisation's ε₁ first rises through zero at 1.22 eV, but with an ε₂ of 28 that is too damped to count as a plasmon. The lowest zero that is sharp, or has little loss, is the plasmon at 13.57 eV.", "For light polarised along a, the ε₂ of the transitions between bands is already over 1 at 0.3 eV, the lowest energy that is looked at, so no onset is given. A clear window, in which it stays under 1 just above the plasmon, is looked for only where the plasmon lies under 5 eV.", "At 633 nm, by axis, ε is −11 + 26i along a, −3.1 + 11i along b and −5.9 + 23i along c. Depending on the polarisation, it reflects 67% along a, 51% along b and 61% along c, a contrast of 16 points.", "The absorption of a small sphere of it in water has no strong, clear peak between 0.5 and 5 eV, but rises to 103 μm² per μm³ by 5 eV. The sphere's plasmon needs ε₁ near −3.5 and a small ε₂.", "From 1.23 eV to 1.52 eV, ε₁ is negative for one polarisation and positive for another, and that is the widest of several such stretches. But to count as hyperbolic it has to be larger in size than ε₂ in both, and no such range is 0.05 eV wide. Within that stretch it comes nearest at 1.32 eV, where ε is 3.0 + 31i along a, −14 + 21i along b and −1.5 + 37i along c."]}, "run_times": {"this_property": ["r²SCAN single point with independent-particle optics (11 atoms, 324 k-points, 125 bands, k·p interpolation between the k-points): 2.1 min on 4 vCPUs (AMD EPYC)."]}}